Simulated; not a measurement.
{"formula": "RbSb(SO4)2", "space_group": "R32", "property": "orbital make-up of the electronic states", "method": {"name": "r²SCAN, with Löwdin's projections of the states", "program": "our DFT code", "known_error": "In our tests on 61 crystals, our DFT code and VASP agreed within 0.05 eV on a centre and 1 point on a share nine times in ten, but another choice of orbitals often changes a share by 10 to 60% of itself, and typically moves a centre by 0.1 eV, or by 0.3 for an early metal's d and 0.7 for a metal's p."}, "notes": ["Our DFT code projects the states on free atoms' orbitals, made orthogonal by Löwdin's method, and our own script averages over energy, so counts and shares are approximate.", "A shell's centre is the mean energy of the middle 80% of its filled states, over all its element's atoms, and its marks are the means around their 10% and 90% points. Its count includes its share of the bonds, so a formally empty shell has one too.", "What a shell has below the lowest energy that is counted, as in the 2s bands of N, O and F, is left out, so its count can be short.", "Energies are from the valence-band top, and states are counted down to −12 eV, or −17 for Rb 4p and Sb 5s. A shell may have gaps between its marks, so its centre is a mean and needn't be a level. Weight in a distant band can pull a mark far out, and the centre too.", "The shares of the highest filled and the lowest empty state are means over any states that are degenerate with them. Those within 0.3 eV can differ, since a flatter band nearby can outweigh that state.", "The rest of the states lies in shells that aren't named, such as most elements' outer s, or in no orbital, as between the atoms. Most metals' empty p shells aren't projected on, so their neighbours' counts and shares take in part of that weight.", "These states are calculated without spin–orbit coupling, which would split Rb 4p and Sb 5p.", "The remaining notes are on the crystal's structure and ground state.", "The gap in r²SCAN is typically 20 to 30% too narrow, by our tests.", "With spin–orbit coupling a gap in r²SCAN is usually too narrow, so it needn't be nearer the real one than the gap without."], "values": {"filled_shells": {"Rb 4p": {"electrons_per_atom": 6.0, "centre_eV": -8.39, "lower_mark_eV": -8.5, "upper_mark_eV": -8.1}, "Sb 5s": {"electrons_per_atom": 1.9, "centre_eV": -5.98, "lower_mark_eV": -10.8, "upper_mark_eV": 0.0}, "Sb 5p": {"electrons_per_atom": 1.2, "centre_eV": -5.93, "lower_mark_eV": -9.5, "upper_mark_eV": -2.4}, "S 3p": {"electrons_per_atom": 1.2, "centre_eV": -6.47, "lower_mark_eV": -8.0, "upper_mark_eV": -3.8}, "O 2p": {"electrons_per_atom": 4.9, "centre_eV": -3.34, "lower_mark_eV": -7.7, "upper_mark_eV": -0.8}}, "shares_within_0.3_eV_of_the_valence_band_top_percent": {"O 2p": 73, "Sb 5s": 22, "S 3p": 1, "the rest": 4}, "shares_within_0.3_eV_of_the_conduction_band_bottom_percent": {"Sb 5p": 69, "O 2p": 14, "S 3p": 2, "the rest": 14}, "shares_of_the_highest_filled_state_percent": {"O 2p": 72, "Sb 5s": 22, "the rest": 5}, "shares_of_the_lowest_empty_state_percent": {"Sb 5p": 68, "O 2p": 11, "S 3p": 4, "the rest": 16}}, "structure": {"cell": {"a": 4.993, "c": 25.669}, "sites": [["Rb", "3a", 0, 0, 0], ["Sb", "3b", 0, 0, 0.5], ["S", "6c", 0, 0, 0.2438], ["O", "6c", 0, 0, 0.3002], ["O", "18f", 0.0083, 0.7236, 0.2234]], "relaxed_in": "r²SCAN", "starting_structure": "a calculated one, made by putting other elements into a structure from the Materials Project or the Crystallography Open Database and relaxing it with the learned potential PET-OMat"}, "ground_state": {"method": "r²SCAN", "program": "our DFT code", "energy_above_hull_meV_per_atom": 54, "magnetic_order": "none"}, "notes_on_the_results": {"notes": ["The highest energy at which Rb 4p holds most of the states is −8.26 eV, with no empty range between that and the next filled states.", "The remaining notes are on the crystal's structure and ground state.", "The crystal lies 54 meV per atom above another structure of this formula, one built by analogy with a form of KSbS₂O₈, in space group P2_1/c."]}, "run_times": {"this_property": ["Our DFT code, r²SCAN single point with density of states (12 atoms, 6×6×6 k-mesh, 13×13×13 k-mesh for the density of states): 54 s on 16 vCPUs (Intel Xeon)."]}}